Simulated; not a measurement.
{"formula": "BaSi6ON8", "space_group": "Imm2", "property": "point defect", "of": {"defect": "C on N's site", "site": ["N", "4d", 0, 0.3121, 0.8111]}, "method": {"name": "HSE06 supercell at one k-point, with the atoms held where r²SCAN left them after a search in PBEsol, and corrected for its size", "program": "VASP 6.6.1, with our DFT code for the band gap and the permittivities, and pydefect 0.10.1 for the correction", "known_error": "Only two deep acceptors' levels were checked, which were 0.06 and 0.13 eV deeper than measured."}, "notes": ["Charges from +1 to −1 were calculated, in a supercell of 64 atoms whose images lie 9.5 Å apart. There, at one mean-value k-point, away from Γ, VASP relaxed nine defect structures with PBEsol, and then, with r²SCAN, the best at each charge that the defect held. A relaxation stops, often at its first step in the second functional, once it is predicted to gain under 4 meV more in the first or 8 meV in the second, and that gain is counted. One that runs out of steps may have up to 50 meV left. The size correction (after Kumagai and Oba) uses a static permittivity of 11.3 to 11.9 by axis. Of three sites it is on the one that is lowest at a charge of −1, by 0.25 and 0.94 eV in PBEsol. Its other charges were started only there, and on another site its levels may differ.", "Only the nearest neighbours are listed, so longer bonds may be left out.", "The remaining notes are on the crystal's structure and ground state.", "The gap in r²SCAN is typically 20 to 30% too narrow, by our tests."], "caution": "Some of these results are doubtful; see the notes after them.", "values": {"host_band_gap_eV": 5.62, "stable_charges": null, "transition_levels": [{"charges": "+1/0", "above_valence_band_eV": null, "below_conduction_band_eV": null}, {"charges": "0/-1", "above_valence_band_eV": 1.66, "below_conduction_band_eV": 3.96}]}, "structure": {"cell": {"a": 8.12, "b": 9.717, "c": 4.841}, "sites": [["Ba", "2a", 0, 0, 0], ["Si", "4d", 0, 0.339, 0.4615], ["Si", "8e", 0.1959, 0.3406, 0.9653], ["O", "2b", 0, 0.5, 0.379], ["N", "4c", 0.2282, 0, 0.4356], ["N", "4d", 0, 0.3121, 0.8111], ["N", "8e", 0.1747, 0.2776, 0.3037]], "relaxed_in": "r²SCAN", "starting_structure": "a calculated one from the Materials Project"}, "ground_state": {"method": "r²SCAN", "program": "our DFT code", "energy_above_hull_meV_per_atom": 0, "magnetic_order": "none"}, "notes_on_the_results": {"notes": ["VASP then ran HSE06 on three of the defect's structures and on the perfect cell, with the atoms held. Those are the states that were stable in r²SCAN or might become so, and the hybrid hasn't tested any other charge. The valence-band top is the perfect cell's highest level, moved by r²SCAN's step from its k-point to the true top, and the gap of 5.6 eV is HSE06's by our DFT code.", "The study in r²SCAN has these doubts. At a charge of +1, but for the move of the valence-band top to HSE06's, holes are bound hardly more deeply than in the perfect crystal, if at all, and may lie on the host. So that charge isn't counted. Whether a charge more positive than 0 is stable isn't known, since that turns on an energy that this method can't give. The hybrid ran only on its structures, so a level beside a charge of +1 isn't settled here either.", "As the Fermi level rises through the gap, the defect's charge seems to go from +1 to 0, then −1. (+1/0) isn't settled, and came out 0.06 eV above the valence-band top and 5.56 eV below the conduction-band bottom. (0/−1) lies 1.66 eV above the valence-band top and 3.96 eV below the conduction-band bottom.", "Counting from the valence-band top, the study from r²SCAN's energies, in the same gap, has (+1/0) at 0.42 eV; (0/−1) at 1.81 eV. Not all of that study's levels are settled.", "At a charge of −1, it has 3 Si at 1.74 to 1.79 Å, where N had 3 Si at 1.71 to 1.78 Å. At a charge of 0, with one unpaired electron and 64% of the atoms' spin on one C, it has 3 Si at 1.79 to 1.83 Å, where N had 3 Si at 1.71 to 1.78 Å. At a charge of +1, it has 3 Si at 1.81 Å, where N had 3 Si at 1.71 to 1.78 Å.", "HSE06 often makes so wide a gap too narrow, by a few tenths of an eV or, in the widest, by over 2 eV, so levels may lie further from one edge or both than is given, and one just inside the true gap may be missed."]}, "run_times": {"this_property": ["Our DFT code, r²SCAN single point (16 atoms, 45 k-points): 7 s on 4 vCPUs (AMD EPYC).", "Our DFT code, HSE06 single point with band energies (16 atoms, 32 k-points, bands at 3 k-points): 35 s on 16 vCPUs (AMD EPYC).", "Our DFT code, r²SCAN single point with band energies (16 atoms, 108 k-points, bands at 4 k-points): 18 s on 4 vCPUs (AMD EPYC).", "Our DFT code, r²SCAN DFPT Γ-point phonons, permittivity and Born charges with their ground state (16 atoms, 45 k-points, further k-points of its own for the field's response): 31 s on 16 vCPUs (AMD EPYC).", "pydefect, finite-size charge corrections, 10 runs: 2 to 3 s each on 4 vCPUs, summing to 23 s.", "Its runs, timed or not, include those on the perfect crystal, and the semilocal search for the defect's structures."]}}